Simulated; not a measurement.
{"material": "amorphous Al₅₂Hf₂₄Zr₁₆Ti₈ oxide", "family": "amorphous high-κ oxides", "design": {"base": "Al", "second": "Hf", "second_percent": 24, "third": "Ti", "third_percent": 8, "fourth": "Zr", "fourth_percent": 16, "nitrogen": 0}, "nominal_atomic_percent": {"Al": 18.98, "Hf": 8.76, "O": 63.5, "Ti": 2.92, "Zr": 5.84}, "method": "The learned potential PET-MAD-S 1.6 cooled 6 melts of about 102 atoms (starting temperature 3500 to 4500 K) at 77 to 98 K/ps, with its pressure corrected to DFT's, to 45% of their starting temperature, and then to 300 K in a few ps. r²SCAN+rVV10 then relaxed each glass's atoms and volume at 0 K. Springs kept the hot anions from pairing. So fast a quench leaves more disorder than a real glass has, and the composition may really crystallise or unmix. VASP then calculated the cells in r²SCAN+rVV10 at one k-point, without spin. A learned potential proposes how the ions follow a strain or a field, and directions in which it slides are pinned. That can leave one cell's modulus a fifth too high. The moduli are Voigt's averages, an upper bound. Neighbours are counted within 1.32 times the cation's usual distance to its three nearest anions, and their means are over the cations. The mean bond length averages each kind of bond's median. The formation energy is from the elements' crystals and molecules, with no correction. The electrons' responses are plain r²SCAN's. The spectrum is of independent electrons on a finer mesh, with the empty bands raised by HSE06's shift. Tauc's line is fitted where α is 30,000 to 200,000 per cm, and no gap is given where it ends well below the cells' lowest transitions. The index is at 633 nm, from ε∞ in a finite field, with that spectrum's dispersion.", "check_against_measurements": {"summary": "Against measurements on dense films and bulk glasses of oxides and oxynitrides, this method's mean error, and its root-mean-square error in a change, were: density 1% low and 5% (45 cases); Young's modulus 18% low and 21% (29 cases); index 1% high and 3% (34 cases); dielectric constant κ 3% low and 37% (76 cases); Tauc gap 13% low and 23% (31 cases, and 1 with no value). Over amorphous materials of all sorts, they were 1% high and 2% for 50 bond lengths, and 1% high and 13% for 53 coordination numbers. No formation energy or thermal conductivity was compared.", "properties": {"density": {"bar": "met", "least_change_taken_as_resolved": "12%"}, "Young's modulus": {"bar": "missed, with an error in a change of 21% (23% among films), against a bar of 11% and 64% for predicting no change", "least_change_taken_as_resolved": "26%"}, "refractive index": {"bar": "missed, with an error in a change of 4.1% among films, against a bar of 3.5% and 19% for predicting no change", "least_change_taken_as_resolved": "7%"}, "dielectric constant κ": {"bar": "missed, with an error in a change of 37% (45% among films), against a bar of 15% and 90% for predicting no change", "least_change_taken_as_resolved": "57%"}, "Tauc gap": {"bar": "missed, with an error in a change of 23%, against a bar of 9% and 39% for predicting no change", "least_change_taken_as_resolved": "26%"}, "mean bond length": {"bar": "missed, with an error in a change of 2.7% among films, against a bar of 2% and 22% for predicting no change", "least_change_taken_as_resolved": "4%"}, "mean coordination number": {"bar": "missed, with an error in a change of 13% (15% among films), against a bar of 10% and 69% for predicting no change", "least_change_taken_as_resolved": "17%"}}}, "density_g_per_cm3": {"mean": 5.332, "standard_error": 0.067, "cells": 6}, "youngs_modulus_gpa": {"mean": 141.928, "standard_error": 5.72, "cells": 6}, "refractive_index": {"mean": 1.941, "standard_error": 0.008, "cells": 4}, "static_dielectric_constant": {"mean": 15.261, "standard_error": 0.672, "cells": 4}, "tauc_gap_ev": {"mean": 4.176, "standard_error": 0.248, "cells": 4}, "mean_coordination": {"mean": 5.353, "standard_error": 0.032, "cells": 6}, "mean_bond_length_angstrom": {"mean": 1.966, "standard_error": 0.004, "cells": 6}, "formation_energy_ev_per_atom": {"mean": -3.413, "standard_error": 0.005, "cells": 6}, "neighbours": {"Al": {"O": {"number": 4.543, "median_distance_angstrom": 1.802}}, "Hf": {"O": {"number": 6.315, "median_distance_angstrom": 2.107}}, "O": {"Al": {"number": 1.351, "median_distance_angstrom": 1.802}, "Hf": {"number": 0.874, "median_distance_angstrom": 2.107}, "Ti": {"number": 0.251, "median_distance_angstrom": 1.945}, "Zr": {"number": 0.597, "median_distance_angstrom": 2.14}}, "Ti": {"O": {"number": 5.444, "median_distance_angstrom": 1.945}}, "Zr": {"O": {"number": 6.472, "median_distance_angstrom": 2.14}}}, "spectrum": {"note": "Near and below the gap it includes the defect states that so fast a quench leaves.", "photon_energy_ev": [3.2, 3.7, 4.2, 4.7, 5.2, 5.7, 6.2, 6.7, 7.2], "epsilon_2": [0.0, 0.0, 0.006, 0.086, 0.355, 0.662, 0.968, 1.509, 2.38]}, "notes_on_the_results": {"remarks": ["HSE06's highest filled and lowest empty levels at Γ, which may be a defect's, lie 3.92, 4.44, 4.79, 4.30 eV apart in the cells. It puts the six levels on each side of the gap 1.29 eV further apart, on average, than r²SCAN does.", "Tauc's line is fitted to the cells' mean r²SCAN spectrum of independent electrons, raised by that much, where α is 30,000 to 200,000 cm⁻¹. α first reaches 10,000 cm⁻¹ at 4.75 eV and 100,000 cm⁻¹ at 5.90 eV.", "The cells' own indices are 1.937, 1.964, 1.938, 1.925, and those cells' mean density is 5.387 g/cm³."]}, "run_times": ["melt and quench on the learned potential PET-MAD-S 1.6, 6 runs (99 to 104 atoms): 4,890 to 5,339 s each on 4 vCPUs (AMD EPYC).", "r²SCAN+rVV10 relaxation in VASP, 6 runs (99 to 104 atoms): 303 to 604 s each on 16 vCPUs (AMD EPYC, Intel Xeon).", "r²SCAN response to a field in VASP, 4 runs (99 to 104 atoms): 1,067 to 2,091 s each on 16 vCPUs (AMD EPYC, Intel Xeon).", "r²SCAN+rVV10 force constants in VASP, 4 runs (99 to 104 atoms): 626 to 779 s each on 16 vCPUs (AMD EPYC, Intel Xeon).", "r²SCAN+rVV10 elastic constants in VASP, 6 runs (99 to 104 atoms): 757 to 1,474 s each on 16 vCPUs (AMD EPYC, Intel Xeon).", "HSE06 levels in VASP, 4 runs (99 to 104 atoms): 141 to 183 s each on 16 vCPUs (AMD EPYC, Intel Xeon).", "r²SCAN optical spectrum in VASP, 4 runs (99 to 104 atoms): 536 to 1,330 s each on 16 vCPUs (AMD EPYC, Intel Xeon)."]}